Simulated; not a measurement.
{"material": "amorphous B₂O₃ on SiGe₃", "family": "amorphous insulators on silicon, germanium and other cubic channels", "design": {"channel": "SiGe3", "host": "B", "guest": null, "share": 0.3, "nitrogen": 0}, "what": "one periodic stack of amorphous B₂O₃ and SiGe₃(001), with two interfaces", "formula": "B62Ge64O109Si24", "method": "A stack is periodic, with two abrupt interfaces on SiGe₃(001), and has no native oxide, interlayer, hydrogen or fixed charge. The insulator has just enough extra anions to take the electrons of the faces' cut bonds. The channel is an unstrained, ordered cell of eight atoms, and not a random alloy. The insulator was melted and quenched between the faces by the learned potential PET-MAD, with every mass set to 25 u, under restraints that keep the channel whole, its back bonds free of anions, the anions apart and the film unpolarised. Then r²SCAN relaxed it for up to about eight steps at one k-point, with the channel's inner planes held, and lined up the two sides by the potentials at their atoms. The insulator's edges are medians over 6 cells of the glass alone, which PET-MAD quenched and r²SCAN relaxed. They are from PBE0 with 1/ε∞ of exact exchange, in one snapshot of PET-MAD's zero-point and 300 K vibrations. The channel's edges are HSE06's at r²SCAN's lattice, with the valence edge raised as spin–orbit coupling raises r²SCAN's. The code is our DFT code, but for the channel's lattice and spin–orbit shift and the glass's ε∞, which are VASP's.", "check_against_measurements": {"summary": "This method failed its check, against internal photoemission from one group on 12 channels and photoemission from seven groups on silicon. Between channels, a change in the insulator's conduction edge over the channel's valence edge was 0.68 eV off (root mean square), where 0.5 was allowed and predicting no change gives 0.70. A change of insulator was 0.69 eV off for electrons, against 0.64, and 0.87 for holes, against 0.92. Without silica, both were about twice as far off as predicting no change. Against internal photoemission, the conduction edges of insulators other than silica lay 0.5 eV too low on silicon, on average, and 0.5 eV too high on germanium. Barriers for holes were 0.7 eV too high on average, and Al₂O₃'s and HfO₂'s on silicon 0.9 to 2.3 eV too high. Nine of the alloy channels weren't compared, SiGe among them. The channel's gap, which the barrier for electrons subtracts, is unchecked, as are the density, the permittivity and the bonds.", "properties": {}}, "caveats": ["The potential feels no long-range field, and it sets where the ions near the interface end up, and so the interface's dipole. Melting eight pairs again in r²SCAN moved their mean barriers by up to 0.7 eV, and the standard errors leave that out.", "A stack has a gap if r²SCAN gives it over 0.3 eV at its one k-point. The others are averaged in, and the mean is unsound if they are the majority.", "By our own rule, a cell is partly crystallised if its cations' strongest Bragg peak is over half a perfect crystal's. Glassy ones have 0.15 to 0.4 of it, and some lie between.", "The hybrid's gaps of these glasses can miss those of real films by about 2 eV either way. Silica's is 9.9 eV against a measured 8.9 (Afanas'ev and Stesmans, 2000)."], "this_stack": {"electron_barrier_ev": 5.839, "hole_barrier_ev": 3.727, "r2scan_gap_at_one_k_point_ev": 0.094}, "mean_of_all_stacks": {"electron_barrier_ev": 4.46, "hole_barrier_ev": 5.106, "percent_with_a_gap": 80.0}, "partly_crystallised": false, "strongest_bragg_peak_of_the_cations": 0.15, "mean_atom_of_the_channel_faces": {"bonds_to_insulator_anions": 1.875, "bonds_to_insulator_cations": 0.0, "bonds_along_the_face": 0.0, "share_with_under_four_bonds": 0.188}, "largest_force_left_ev_angstrom": 0.183, "quench_ps": 14.1, "structure_from_learned_potential": {"lattice_angstrom": [[11.229, 0.0, 0.0], [0.0, 11.229, 0.0], [0.0, 0.0, 35.326]], "sites_fractional": [["Ge", 0.9961, 0.9731, 0.3965], ["Ge", 0.268, 0.2695, 0.3967], ["Ge", 0.0227, 0.5328, 0.3928], ["Ge", 0.2389, 0.7358, 0.3982], ["Ge", 0.518, 0.0107, 0.3961], ["Ge", 0.73, 0.2176, 0.4035], ["Ge", 0.4869, 0.4773, 0.4125], ["Ge", 0.7736, 0.7771, 0.3982], ["Ge", 0.3773, 0.1256, 0.3576], ["Ge", 0.3836, 0.6133, 0.3618], ["Ge", 0.8756, 0.1199, 0.3602], ["Ge", 0.871, 0.6306, 0.3555], ["Si", 0.1324, 0.3829, 0.3571], ["Si", 0.1329, 0.871, 0.3551], ["Si", 0.6252, 0.3743, 0.3634], ["Si", 0.6338, 0.8816, 0.3564], ["Si", 0.2515, 0.0011, 0.3186], ["Si", 0.2539, 0.5037, 0.3185], ["Si", 0.7541, 0.0018, 0.3178], ["Si", 0.7458, 0.4951, 0.3207], ["Ge", 0.0017, 0.2523, 0.3207], ["Ge", 0.0017, 0.753, 0.3168], ["Ge", 0.5053, 0.254, 0.3197], ["Ge", 0.502, 0.7496, 0.3209], ["Ge", 0.1264, 0.1236, 0.2781], ["Ge", 0.3736, 0.3764, 0.2781], ["Ge", 0.1264, 0.6236, 0.2781], ["Ge", 0.3736, 0.8764, 0.2781], ["Ge", 0.6264, 0.1236, 0.2781], ["Ge", 0.8736, 0.3764, 0.2781], ["Ge", 0.6264, 0.6236, 0.2781], ["Ge", 0.8736, 0.8764, 0.2781], ["Ge", 0.0014, 0.9986, 0.2375], ["Ge", 0.2486, 0.2514, 0.2375], ["Ge", 0.0014, 0.4986, 0.2375], ["Ge", 0.2486, 0.7514, 0.2375], ["Ge", 0.5014, 0.9986, 0.2375], ["Ge", 0.7486, 0.2514, 0.2375], ["Ge", 0.5014, 0.4986, 0.2375], ["Ge", 0.7486, 0.7514, 0.2375], ["Ge", 0.3736, 0.1236, 0.1978], ["Ge", 0.3736, 0.6236, 0.1978], ["Ge", 0.8736, 0.1236, 0.1978], ["Ge", 0.8736, 0.6236, 0.1978], ["Si", 0.1264, 0.3764, 0.1978], ["Si", 0.1264, 0.8764, 0.1978], ["Si", 0.6264, 0.3764, 0.1978], ["Si", 0.6264, 0.8764, 0.1978], ["Si", 0.2486, 0.9986, 0.1589], ["Si", 0.2486, 0.4986, 0.1589], ["Si", 0.7486, 0.9986, 0.1589], ["Si", 0.7486, 0.4986, 0.1589], ["Ge", 0.0014, 0.2514, 0.1589], ["Ge", 0.0014, 0.7514, 0.1589], ["Ge", 0.5014, 0.2514, 0.1589], ["Ge", 0.5014, 0.7514, 0.1589], ["Ge", 0.1264, 0.1236, 0.1192], ["Ge", 0.3736, 0.3764, 0.1192], ["Ge", 0.1264, 0.6236, 0.1192], ["Ge", 0.3736, 0.8764, 0.1192], ["Ge", 0.6264, 0.1236, 0.1192], ["Ge", 0.8736, 0.3764, 0.1192], ["Ge", 0.6264, 0.6236, 0.1192], ["Ge", 0.8736, 0.8764, 0.1192], ["Ge", 0.0062, 0.9909, 0.0804], ["Ge", 0.2629, 0.2412, 0.079], ["Ge", 0.0019, 0.4986, 0.0804], ["Ge", 0.26, 0.7485, 0.0784], ["Ge", 0.4988, 0.9997, 0.0768], ["Ge", 0.7519, 0.2468, 0.0802], ["Ge", 0.5077, 0.4955, 0.0772], ["Ge", 0.7472, 0.7498, 0.0767], ["Ge", 0.3604, 0.1046, 0.0328], ["Ge", 0.3924, 0.6308, 0.038], ["Ge", 0.8733, 0.1103, 0.044], ["Ge", 0.8669, 0.6081, 0.0376], ["Si", 0.1391, 0.378, 0.0467], ["Si", 0.145, 0.8863, 0.0404], ["Si", 0.6366, 0.368, 0.0386], ["Si", 0.6209, 0.8708, 0.0373], ["Si", 0.1332, 0.0076, 0.9847], ["Si", 0.241, 0.5164, 0.0087], ["Si", 0.7336, 0.0125, 0.0032], ["Si", 0.7949, 0.4382, 0.999], ["Ge", 0.0102, 0.2453, 0.0146], ["Ge", 0.0368, 0.7197, 0.0135], ["Ge", 0.5246, 0.2235, 0.0002], ["Ge", 0.5044, 0.7517, 0.9886], ["O", 0.8481, 0.5333, 0.7489], ["B", 0.5772, 0.7855, 0.6846], ["O", 0.7252, 0.7185, 0.4419], ["O", 0.0745, 0.7411, 0.6717], ["O", 0.3684, 0.277, 0.6712], ["O", 0.4898, 0.9433, 0.8607], ["O", 0.3852, 0.8928, 0.4879], ["O", 0.3761, 0.8583, 0.9852], ["O", 0.7441, 0.3478, 0.7514], ["B", 0.1691, 0.9832, 0.6334], ["B", 0.9727, 0.4771, 0.4678], ["O", 0.4848, 0.4064, 0.8265], ["O", 0.1367, 0.6108, 0.9947], ["O", 0.8895, 0.2075, 0.8171], ["B", 0.7675, 0.599, 0.7273], ["B", 0.3716, 0.1576, 0.5429], ["O", 0.8151, 0.2549, 0.4445], ["O", 0.5646, 0.5969, 0.5256], ["B", 0.5526, 0.8473, 0.5537], ["B", 0.4226, 0.671, 0.7779], ["B", 0.5398, 0.171, 0.7349], ["O", 0.8378, 0.7493, 0.8592], ["B", 0.0511, 0.1166, 0.7384], ["O", 0.6411, 0.1169, 0.9932], ["O", 0.8324, 0.325, 0.8716], ["B", 0.3479, 0.9052, 0.4493], ["B", 0.8163, 0.9681, 0.7768], ["B", 0.8494, 0.1849, 0.4751], ["O", 0.4223, 0.1963, 0.7315], ["O", 0.1264, 0.6325, 0.4133], ["B", 0.3557, 0.2688, 0.709], ["B", 0.4787, 0.3444, 0.8608], ["B", 0.1357, 0.4232, 0.8871], ["O", 0.9322, 0.5001, 0.4321], ["B", 0.786, 0.4499, 0.6307], ["B", 0.7689, 0.8971, 0.5691], ["B", 0.9977, 0.4727, 0.6088], ["B", 0.3177, 0.4784, 0.546], ["O", 0.624, 0.2232, 0.7131], ["B", 0.4088, 0.9634, 0.517], ["O", 0.9371, 0.5486, 0.497], ["O", 0.6859, 0.9818, 0.8808], ["O", 0.1094, 0.1504, 0.9868], ["B", 0.2891, 0.5878, 0.7674], ["B", 0.4728, 0.6397, 0.5475], ["B", 0.3933, 0.9245, 0.8822], ["O", 0.2143, 0.2613, 0.6272], ["B", 0.7301, 0.2786, 0.7196], ["O", 0.8415, 0.8871, 0.5999], ["O", 0.298, 0.57, 0.9217], ["O", 0.0424, 0.3568, 0.8743], ["O", 0.7175, 0.1654, 0.8517], ["O", 0.7872, 0.631, 0.9127], ["O", 0.8039, 0.9714, 0.5401], ["B", 0.6724, 0.0398, 0.7688], ["O", 0.0864, 0.5089, 0.6321], ["B", 0.9784, 0.8022, 0.685], ["O", 0.2341, 0.6581, 0.6384], ["B", 0.379, 0.3397, 0.8203], ["B", 0.2867, 0.3353, 0.6481], ["B", 0.0257, 0.1284, 0.669], ["O", 0.2324, 0.0543, 0.609], ["B", 0.9899, 0.9072, 0.7471], ["B", 0.0342, 0.2953, 0.5001], ["O", 0.069, 0.9954, 0.7392], ["O", 0.7287, 0.6865, 0.8072], ["O", 0.0841, 0.8783, 0.8728], ["B", 0.2564, 0.1713, 0.6039], ["O", 0.7969, 0.9668, 0.9641], ["O", 0.2839, 0.4556, 0.6481], ["B", 0.9093, 0.9578, 0.9501], ["O", 0.1764, 0.1944, 0.4297], ["O", 0.1999, 0.3819, 0.9176], ["B", 0.269, 0.4615, 0.9367], ["B", 0.7514, 0.7734, 0.4763], ["O", 0.6662, 0.6425, 0.7452], ["O", 0.5682, 0.0939, 0.7643], ["O", 0.3334, 0.0519, 0.5297], ["B", 0.6713, 0.1029, 0.8812], ["O", 0.1996, 0.8654, 0.6332], ["O", 0.7917, 0.3258, 0.6327], ["O", 0.8864, 0.5067, 0.6181], ["O", 0.2081, 0.4608, 0.5617], ["O", 0.6626, 0.8384, 0.5691], ["O", 0.5605, 0.8804, 0.7015], ["O", 0.4589, 0.2184, 0.5236], ["O", 0.3123, 0.6661, 0.7976], ["B", 0.7293, 0.7434, 0.8406], ["B", 0.7119, 0.634, 0.6571], ["O", 0.7066, 0.9519, 0.7954], ["B", 0.2603, 0.3865, 0.7599], ["B", 0.9549, 0.252, 0.7874], ["O", 0.7391, 0.4997, 0.5052], ["O", 0.3042, 0.3299, 0.7916], ["B", 0.6047, 0.9051, 0.866], ["O", 0.1103, 0.2938, 0.5304], ["B", 0.8152, 0.2351, 0.8457], ["B", 0.2014, 0.5407, 0.6379], ["O", 0.9125, 0.4621, 0.9146], ["O", 0.0019, 0.9467, 0.976], ["O", 0.9351, 0.9565, 0.9127], ["B", 0.1666, 0.7562, 0.6472], ["O", 0.1565, 0.5349, 0.8729], ["O", 0.7507, 0.488, 0.9586], ["B", 0.7744, 0.9824, 0.503], ["O", 0.5144, 0.2854, 0.954], ["O", 0.8244, 0.267, 0.696], ["B", 0.8496, 0.2571, 0.658], ["O", 0.2343, 0.7301, 0.8855], ["O", 0.6141, 0.1528, 0.9118], ["O", 0.231, 0.9729, 0.9529], ["O", 0.0148, 0.404, 0.5773], ["O", 0.7894, 0.6199, 0.6911], ["B", 0.9293, 0.3815, 0.8856], ["O", 0.9471, 0.2117, 0.4969], ["O", 0.6922, 0.514, 0.6421], ["O", 0.617, 0.1161, 0.4185], ["O", 0.5943, 0.6845, 0.6682], ["O", 0.9633, 0.7489, 0.9117], ["B", 0.8625, 0.7071, 0.8938], ["O", 0.92, 0.9125, 0.7801], ["O", 0.0741, 0.0132, 0.4379], ["O", 0.8914, 0.8472, 0.6632], ["O", 0.9397, 0.1804, 0.6474], ["O", 0.4739, 0.7547, 0.5581], ["O", 0.6311, 0.7902, 0.8578], ["O", 0.3724, 0.3635, 0.4195], ["B", 0.2296, 0.6127, 0.8918], ["B", 0.8224, 0.5866, 0.5019], ["B", 0.1142, 0.3856, 0.556], ["O", 0.3617, 0.4037, 0.5192], ["O", 0.941, 0.3669, 0.7759], ["O", 0.2737, 0.8019, 0.4407], ["O", 0.2965, 0.4389, 0.9739], ["B", 0.6406, 0.6786, 0.7803], ["B", 0.6207, 0.4965, 0.5141], ["O", 0.2838, 0.9222, 0.8658], ["B", 0.8451, 0.4176, 0.7578], ["O", 0.4081, 0.9079, 0.921], ["O", 0.5266, 0.7089, 0.7912], ["B", 0.1992, 0.8399, 0.8732], ["O", 0.5497, 0.3454, 0.8913], ["O", 0.3919, 0.6055, 0.7457], ["O", 0.0485, 0.1741, 0.7047], ["O", 0.9716, 0.8144, 0.7241], ["O", 0.5129, 0.9502, 0.5381], ["O", 0.0864, 0.029, 0.6575], ["B", 0.9954, 0.8607, 0.8974], ["O", 0.5733, 0.3851, 0.5115], ["O", 0.379, 0.5727, 0.56], ["O", 0.7647, 0.7136, 0.6299], ["O", 0.2893, 0.0217, 0.4419], ["O", 0.9029, 0.3451, 0.9921], ["B", 0.4638, 0.3375, 0.518], ["O", 0.7833, 0.0584, 0.7512], ["O", 0.2658, 0.3353, 0.7256], ["O", 0.4568, 0.9032, 0.4251], ["O", 0.0358, 0.1763, 0.7719], ["B", 0.1832, 0.0726, 0.437], ["B", 0.8159, 0.5243, 0.9275], ["B", 0.8305, 0.8115, 0.6307], ["O", 0.8905, 0.8709, 0.4149], ["O", 0.7844, 0.0875, 0.4838], ["B", 0.3391, 0.9111, 0.9526], ["O", 0.3727, 0.2805, 0.8555], ["O", 0.7304, 0.8909, 0.481], ["O", 0.7977, 0.7057, 0.5048], ["B", 0.56, 0.2592, 0.9191], ["O", 0.3297, 0.2091, 0.5755], ["O", 0.0482, 0.3853, 0.4741], ["O", 0.2109, 0.4977, 0.7649]]}, "structure_after_r2scan": {"lattice_angstrom": [[11.229, 0.0, 0.0], [0.0, 11.229, 0.0], [0.0, 0.0, 35.326]], "sites_fractional": [["Ge", 0.9893, 0.9694, 0.3965], ["Ge", 0.2617, 0.2659, 0.3943], ["Ge", 0.0191, 0.5258, 0.3895], ["Ge", 0.2315, 0.7333, 0.3969], ["Ge", 0.5108, 0.0047, 0.3935], ["Ge", 0.7174, 0.2189, 0.403], ["Ge", 0.477, 0.4729, 0.4173], ["Ge", 0.7698, 0.7708, 0.3944], ["Ge", 0.3737, 0.1234, 0.3564], ["Ge", 0.3867, 0.6108, 0.3603], ["Ge", 0.8719, 0.1222, 0.3598], ["Ge", 0.8698, 0.6271, 0.3532], ["Si", 0.1316, 0.3809, 0.3551], ["Si", 0.1288, 0.8724, 0.3534], ["Si", 0.6167, 0.3805, 0.3614], ["Si", 0.6315, 0.8796, 0.3552], ["Si", 0.2501, 0.0005, 0.3175], ["Si", 0.2543, 0.504, 0.3181], ["Si", 0.7527, 0.0013, 0.3177], ["Si", 0.7437, 0.4935, 0.3191], ["Ge", 0.0006, 0.2514, 0.3197], ["Ge", 0.0005, 0.7519, 0.3162], ["Ge", 0.5033, 0.2533, 0.3193], ["Ge", 0.501, 0.7492, 0.3197], ["Ge", 0.1264, 0.1236, 0.2781], ["Ge", 0.3736, 0.3764, 0.2781], ["Ge", 0.1264, 0.6236, 0.2781], ["Ge", 0.3736, 0.8764, 0.2781], ["Ge", 0.6264, 0.1236, 0.2781], ["Ge", 0.8736, 0.3764, 0.2781], ["Ge", 0.6264, 0.6236, 0.2781], ["Ge", 0.8736, 0.8764, 0.2781], ["Ge", 0.0014, 0.9986, 0.2375], ["Ge", 0.2486, 0.2514, 0.2375], ["Ge", 0.0014, 0.4986, 0.2375], ["Ge", 0.2486, 0.7514, 0.2375], ["Ge", 0.5014, 0.9986, 0.2375], ["Ge", 0.7486, 0.2514, 0.2375], ["Ge", 0.5014, 0.4986, 0.2375], ["Ge", 0.7486, 0.7514, 0.2375], ["Ge", 0.3736, 0.1236, 0.1978], ["Ge", 0.3736, 0.6236, 0.1978], ["Ge", 0.8736, 0.1236, 0.1978], ["Ge", 0.8736, 0.6236, 0.1978], ["Si", 0.1264, 0.3764, 0.1978], ["Si", 0.1264, 0.8764, 0.1978], ["Si", 0.6264, 0.3764, 0.1978], ["Si", 0.6264, 0.8764, 0.1978], ["Si", 0.2486, 0.9986, 0.1589], ["Si", 0.2486, 0.4986, 0.1589], ["Si", 0.7486, 0.9986, 0.1589], ["Si", 0.7486, 0.4986, 0.1589], ["Ge", 0.0014, 0.2514, 0.1589], ["Ge", 0.0014, 0.7514, 0.1589], ["Ge", 0.5014, 0.2514, 0.1589], ["Ge", 0.5014, 0.7514, 0.1589], ["Ge", 0.1264, 0.1236, 0.1192], ["Ge", 0.3736, 0.3764, 0.1192], ["Ge", 0.1264, 0.6236, 0.1192], ["Ge", 0.3736, 0.8764, 0.1192], ["Ge", 0.6264, 0.1236, 0.1192], ["Ge", 0.8736, 0.3764, 0.1192], ["Ge", 0.6264, 0.6236, 0.1192], ["Ge", 0.8736, 0.8764, 0.1192], ["Ge", 0.0029, 0.9942, 0.08], ["Ge", 0.2578, 0.2456, 0.0786], ["Ge", 0.0008, 0.4994, 0.0794], ["Ge", 0.2552, 0.754, 0.0771], ["Ge", 0.4933, 0.0046, 0.0779], ["Ge", 0.7491, 0.2489, 0.08], ["Ge", 0.5071, 0.4952, 0.0772], ["Ge", 0.7483, 0.7459, 0.0774], ["Ge", 0.3495, 0.1016, 0.0341], ["Ge", 0.3731, 0.6126, 0.0367], ["Ge", 0.8665, 0.1112, 0.0425], ["Ge", 0.859, 0.6039, 0.0363], ["Si", 0.1317, 0.3763, 0.0429], ["Si", 0.139, 0.895, 0.0381], ["Si", 0.6292, 0.3646, 0.0374], ["Si", 0.6259, 0.879, 0.04], ["Si", 0.1173, 0.0054, 0.9807], ["Si", 0.2172, 0.5164, 0.0013], ["Si", 0.7228, 0.0196, 0.0016], ["Si", 0.7852, 0.4359, 0.9978], ["Ge", 0.0004, 0.2443, 0.0114], ["Ge", 0.0239, 0.725, 0.0154], ["Ge", 0.5095, 0.2196, 0.0028], ["Ge", 0.4764, 0.7728, 0.0046], ["O", 0.816, 0.5355, 0.7459], ["B", 0.517, 0.768, 0.6949], ["O", 0.7168, 0.6994, 0.4355], ["O", 0.0688, 0.77, 0.6795], ["O", 0.2707, 0.2838, 0.6703], ["O", 0.4842, 0.9194, 0.8597], ["O", 0.3755, 0.8973, 0.4847], ["O", 0.3663, 0.8687, 0.9855], ["O", 0.6942, 0.362, 0.7442], ["B", 0.116, 0.9989, 0.6287], ["B", 0.9427, 0.4554, 0.4629], ["O", 0.384, 0.4067, 0.8322], ["O", 0.1212, 0.6225, 0.9924], ["O", 0.8077, 0.2122, 0.8115], ["B", 0.736, 0.608, 0.7265], ["B", 0.3221, 0.1576, 0.5372], ["O", 0.7937, 0.2505, 0.4456], ["O", 0.5381, 0.5801, 0.527], ["B", 0.5081, 0.8328, 0.5514], ["B", 0.4144, 0.6684, 0.7859], ["B", 0.475, 0.1992, 0.731], ["O", 0.8356, 0.6941, 0.8629], ["B", 0.9758, 0.1052, 0.7344], ["O", 0.6262, 0.1174, 0.9898], ["O", 0.7942, 0.3518, 0.8633], ["B", 0.3376, 0.9059, 0.4467], ["B", 0.7374, 0.9698, 0.7687], ["B", 0.8209, 0.172, 0.4751], ["O", 0.358, 0.2244, 0.7279], ["O", 0.1208, 0.6279, 0.4098], ["B", 0.2812, 0.2941, 0.7082], ["B", 0.4024, 0.3266, 0.8619], ["B", 0.0944, 0.4623, 0.8746], ["O", 0.9219, 0.4829, 0.4256], ["B", 0.7417, 0.4799, 0.6239], ["B", 0.7266, 0.8776, 0.5631], ["B", 0.9378, 0.5119, 0.5994], ["B", 0.2781, 0.4735, 0.5447], ["O", 0.5574, 0.2499, 0.7081], ["B", 0.3746, 0.9614, 0.5166], ["O", 0.8964, 0.5281, 0.4899], ["O", 0.6612, 0.0222, 0.8739], ["O", 0.0953, 0.1486, 0.9822], ["B", 0.2801, 0.5844, 0.7793], ["B", 0.4425, 0.621, 0.5476], ["B", 0.3887, 0.9271, 0.8819], ["O", 0.1542, 0.2834, 0.6159], ["B", 0.669, 0.2955, 0.7127], ["O", 0.7993, 0.8665, 0.5934], ["O", 0.2449, 0.608, 0.9148], ["O", 0.0042, 0.3943, 0.8599], ["O", 0.6418, 0.22, 0.8529], ["O", 0.8226, 0.6594, 0.9292], ["O", 0.7623, 0.9541, 0.5344], ["B", 0.6022, 0.0559, 0.7632], ["O", 0.0205, 0.5433, 0.6253], ["B", 0.9495, 0.7898, 0.6805], ["O", 0.1822, 0.6747, 0.6321], ["B", 0.3128, 0.3091, 0.8199], ["B", 0.2084, 0.3488, 0.6438], ["B", 0.9703, 0.1381, 0.6657], ["O", 0.1741, 0.0712, 0.6033], ["B", 0.9081, 0.8955, 0.7388], ["B", 0.9932, 0.2858, 0.5022], ["O", 0.9859, 0.9842, 0.7304], ["O", 0.7231, 0.6931, 0.8085], ["O", 0.0744, 0.9386, 0.8706], ["B", 0.1996, 0.1863, 0.5965], ["O", 0.7806, 0.9703, 0.9624], ["O", 0.2083, 0.4693, 0.6455], ["B", 0.891, 0.9673, 0.9467], ["O", 0.1626, 0.1897, 0.4247], ["O", 0.1649, 0.4148, 0.903], ["B", 0.2256, 0.4929, 0.9256], ["B", 0.7285, 0.7545, 0.4708], ["O", 0.6478, 0.6656, 0.7469], ["O", 0.5036, 0.1208, 0.7599], ["O", 0.2914, 0.047, 0.5256], ["B", 0.6127, 0.1328, 0.8779], ["O", 0.1502, 0.8821, 0.6275], ["O", 0.7719, 0.3596, 0.6256], ["O", 0.8232, 0.5492, 0.6049], ["O", 0.1654, 0.472, 0.5588], ["O", 0.6229, 0.8154, 0.5611], ["O", 0.4959, 0.8583, 0.7136], ["O", 0.4049, 0.2181, 0.5156], ["O", 0.3001, 0.6852, 0.8017], ["B", 0.7383, 0.737, 0.8436], ["B", 0.6543, 0.6411, 0.659], ["O", 0.6353, 0.9734, 0.7915], ["B", 0.2111, 0.3924, 0.7655], ["B", 0.886, 0.2416, 0.7827], ["O", 0.6963, 0.4813, 0.4966], ["O", 0.2362, 0.3027, 0.7913], ["B", 0.6053, 0.9195, 0.8638], ["O", 0.0624, 0.2998, 0.5333], ["B", 0.7511, 0.2611, 0.8411], ["B", 0.1382, 0.5613, 0.6331], ["O", 0.8865, 0.4735, 0.908], ["O", 0.9877, 0.946, 0.9702], ["O", 0.9077, 0.9816, 0.9091], ["B", 0.1315, 0.7767, 0.6459], ["O", 0.1094, 0.578, 0.8637], ["O", 0.7408, 0.4898, 0.9578], ["B", 0.7445, 0.9641, 0.4969], ["O", 0.4737, 0.2843, 0.9584], ["O", 0.7559, 0.275, 0.6871], ["B", 0.8043, 0.2787, 0.652], ["O", 0.2001, 0.7666, 0.8747], ["O", 0.541, 0.1557, 0.9088], ["O", 0.22, 0.9709, 0.9502], ["O", 0.9614, 0.4434, 0.5683], ["O", 0.7424, 0.616, 0.689], ["B", 0.8944, 0.4045, 0.8757], ["O", 0.91, 0.1974, 0.5001], ["O", 0.6424, 0.5278, 0.6386], ["O", 0.603, 0.1177, 0.4144], ["O", 0.5367, 0.6729, 0.6753], ["O", 0.9716, 0.7849, 0.905], ["B", 0.8754, 0.714, 0.8983], ["O", 0.8337, 0.9014, 0.7705], ["O", 0.0663, 0.0085, 0.4378], ["O", 0.8915, 0.7996, 0.6473], ["O", 0.8928, 0.1977, 0.6429], ["O", 0.4298, 0.7392, 0.553], ["O", 0.6686, 0.8171, 0.8618], ["O", 0.3646, 0.3591, 0.418], ["B", 0.185, 0.6522, 0.8832], ["B", 0.783, 0.5658, 0.496], ["B", 0.0663, 0.4039, 0.5538], ["O", 0.3101, 0.4061, 0.514], ["O", 0.8911, 0.3545, 0.7689], ["O", 0.2591, 0.8035, 0.439], ["O", 0.2576, 0.4577, 0.9616], ["B", 0.6299, 0.6913, 0.7836], ["B", 0.5804, 0.4833, 0.5087], ["O", 0.2808, 0.9558, 0.867], ["B", 0.8013, 0.4188, 0.7523], ["O", 0.4008, 0.9032, 0.9206], ["O", 0.5177, 0.7142, 0.7976], ["B", 0.1845, 0.8849, 0.8698], ["O", 0.4526, 0.346, 0.8958], ["O", 0.3899, 0.5757, 0.7604], ["O", 0.9834, 0.1751, 0.7031], ["O", 0.8942, 0.802, 0.7154], ["O", 0.4651, 0.9427, 0.5424], ["O", 0.0334, 0.0421, 0.6532], ["B", 0.9853, 0.9012, 0.8928], ["O", 0.5186, 0.3824, 0.5], ["O", 0.3556, 0.5487, 0.5619], ["O", 0.6893, 0.7395, 0.635], ["O", 0.2816, 0.0219, 0.4373], ["O", 0.8937, 0.3447, 0.9883], ["B", 0.4104, 0.3373, 0.5106], ["O", 0.707, 0.0556, 0.7413], ["O", 0.2083, 0.3711, 0.7279], ["O", 0.4438, 0.8963, 0.4211], ["O", 0.9547, 0.151, 0.7697], ["B", 0.1736, 0.0704, 0.4346], ["B", 0.8138, 0.5387, 0.9304], ["B", 0.7889, 0.7976, 0.6261], ["O", 0.8872, 0.8618, 0.4119], ["O", 0.7599, 0.0689, 0.4775], ["B", 0.3295, 0.9145, 0.9511], ["O", 0.34, 0.227, 0.8486], ["O", 0.7095, 0.8731, 0.4731], ["O", 0.7604, 0.6854, 0.5005], ["B", 0.49, 0.2599, 0.921], ["O", 0.2782, 0.2154, 0.5681], ["O", 0.0109, 0.3606, 0.4717], ["O", 0.1908, 0.5053, 0.7794]]}, "definitions": "The barrier for holes is the channel's valence edge less the insulator's, and that for electrons is the insulator's conduction edge less the channel's. By our own rule, the glass's valence edge passes over one filled level for every 20 anions, which in oxides usually puts it 0.2 to 0.7 eV under the highest, and with nitrogen can put it further. Its conduction edge passes over up to as many empty levels that are spread over fewer than ten atoms.", "run_times": ["r²SCAN and HSE06 on the channel's crystal in our DFT code (8 atoms): 227 s on 16 vCPUs (AMD EPYC).", "melt, quench and vibrations of the glass with PET-MAD, 6 runs (130 atoms): 1,594 to 1,760 s each on 4 vCPUs (Intel Xeon).", "r²SCAN relaxation of the glass in our DFT code, 6 runs (130 atoms): 505 to 1,236 s each on 16 vCPUs (AMD EPYC, Intel Xeon).", "levels of the glass in our DFT code, once with HSE06 and twice with dielectric-dependent PBE0, 6 runs (130 atoms): 222 to 370 s each on 16 vCPUs (AMD EPYC, Intel Xeon).", "melt and quench of the insulator on the channel with PET-MAD, 10 runs (259 atoms): 633 to 2,211 s each on 16 vCPUs (AMD EPYC, Intel Xeon).", "r²SCAN relaxation of the stack in our DFT code, 10 runs (259 atoms): 213 to 489 s each on 16 vCPUs (AMD EPYC, Intel Xeon)."]}